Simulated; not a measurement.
{"formula": "Y2Co2Ga3", "space_group": "C2/m", "property": "relaxed structure and formation energy", "method": {"name": "r²SCAN", "program": "dft", "known_error": "On magnetic metals in our tests, it missed measured formation enthalpies by 0.08 eV per atom and volumes by 2% on average. Its competing phases and elements may have used any of our builds. Put on one zero, their energies agreed within 0.13 meV per atom in nine of ten, but about one magnetic run in fifty ended in another state."}, "notes": ["A learned potential took the relaxation's first steps, and DFT finished it. No distortion of lower symmetry was looked for, except any that an order of spins or orbitals brings, so the crystal may be unstable against one.", "The hull is built from a list of measured and predicted phases of these elements, in the same method. Most of those were relaxed by a learned potential and then loosely by DFT, which in a few left the potential's cell as it was.", "In our tests the cohesive energies of 22 transition metals missed by 0.4 eV per atom on average, and a compound carries its elements' errors in proportion.", "The states at the Fermi level are averaged over about 0.1 eV.", "A label such as Ga1 counts that element's sites, in the structure's order.", "The formation energy is relative to hcp Y (ferromagnetic in r²SCAN, unlike the real metal; the moments lower that metal by about 40 meV per Y atom), ferromagnetic fcc Co (lower in r²SCAN than its usual form) and α-Ga.", "Our list of phases has no other structure of this formula, so none was compared.", "r²SCAN puts the magnetic metals Cr, Fe and Co too low in energy beside many of their compounds, so one that has been made can seem unstable, most of all where that element is among its competing phases. In our tests, the formation energies of CoSb, Co₂P, Zr₂Co, HfCo₂, FeGe, FeSi and Cr₃Si lay about 0.1 to 0.2 eV per atom above measured ones, but those of Pt's alloys with Cr or Fe (CrPt₃, FePt, FePt₃ and Fe₃Pt) lay about as far below.", "r²SCAN can give a metal moments that are too large, or that the real one lacks, and can choose the wrong order."], "caution": "Some of these results are doubtful; see the notes after them.", "structure": {"cell": {"a": 10.046, "b": 3.954, "c": 6.904, "beta": 116.62}, "sites": [["Y", "4i", 0.3567, 0, 0.2281], ["Co", "4i", 0.3699, 0, 0.8037], ["Ga", "2a", 0, 0, 0], ["Ga", "4i", 0.1452, 0, 0.4453]], "relaxed_in": "r²SCAN", "before_relaxation": {"source": "a calculated one from the Alexandria database", "space_group": "C2/m", "cell": {"a": 9.969, "b": 3.981, "c": 6.913, "beta": 115.71}, "sites": [["Y", "4i", 0.3563, 0, 0.2272], ["Co", "4i", 0.3697, 0, 0.8012], ["Ga", "2a", 0, 0, 0], ["Ga", "4i", 0.1418, 0, 0.4445]]}}, "values": {"formation_energy_eV_per_atom": -0.453, "energy_above_hull_meV_per_atom": 97, "cohesive_energy_eV_per_atom": 4.2, "band_gap_eV": 0.0, "states_at_fermi_level_per_eV_per_atom": 0.6, "unenhanced_sommerfeld_coefficient_mJ_per_K2_per_mol_of_atoms": 1.42, "density_g_per_cm3": 6.84, "volume_Å3_per_atom": 17.51, "magnetic_order": "antiferromagnetic", "kind_of_order_is_decided_in_this_method": true, "net_moment_μB_per_formula_unit": 0.0, "dimensions_of_bonding": 3, "is_polar": false, "nearest_neighbours_Å": {"Co–Ga": 2.42, "Y–Co": 2.85}, "neighbours": {"Y": "4 Co (1 at 2.85, 2 at 2.95 and 1 at 2.99 Å), 8 Ga at 3.00 to 3.26 Å and 3 Y (2 at 3.52 and 1 at 3.56 Å)", "Co": "5 Ga (2 at 2.42, 1 at 2.49 and 2 at 2.58 Å), 1 Co at 2.80 Å and 4 Y (1 at 2.85, 2 at 2.95 and 1 at 2.99 Å)", "Ga1": "4 Co at 2.42 Å, 2 Ga at 2.75 Å and 6 Y (2 at 3.20 and 4 at 3.24 Å) [icosahedron]", "Ga2": "3 Co (1 at 2.49 and 2 at 2.58 Å), 3 Ga (2 at 2.74 and 1 at 2.75 Å) and 5 Y (2 at 3.00, 1 at 3.10 and 2 at 3.26 Å)"}, "lowest_mixture_of_other_formulas": [{"formula": "YGa2", "space_group": "P6/mmm", "share_of_atoms": 0.429, "formation_energy_eV_per_atom": -0.773, "structure_is_from": "the Materials Project"}, {"formula": "YGa", "space_group": "Cmcm", "share_of_atoms": 0.286, "formation_energy_eV_per_atom": -0.764, "structure_is_from": "the Materials Project"}, {"formula": "Co", "share_of_atoms": 0.286}], "energy_above_that_mixture_meV_per_atom": 97}, "notes_on_the_results": {"notes": ["The relaxed crystal is itself among the listed phases, one from Alexandria.", "In its magnetic order, a distortion strains the crystal by up to 0.2% and shifts atoms by up to 0.01 Å, which is averaged out in the structure that is given."]}, "run_times": {"relaxation_and_ground_state": ["The learned potential PET-OMat, first guess at the structure, which DFT may not use (7 atoms): 8 s on 4 vCPUs (AMD EPYC).", "r²SCAN single point, 7 runs (7 atoms): from 13 s (72 k-points, spin-polarised) to 15 s (400 k-points, light settings) on 4 vCPUs (AMD EPYC), summing to 98 s.", "r²SCAN single point, 15 runs: from 9 s (7 atoms, 756 k-points) to 47 s (14 atoms, 400 k-points, spin-polarised) on 16 vCPUs (AMD EPYC), summing to 6.5 min.", "r²SCAN relaxation, 4 runs: from 12 s (7 atoms, 300 k-points, 6 steps) to 41 s (14 atoms, 175 k-points, spin-polarised, 6 steps) on 16 vCPUs (AMD EPYC), summing to 81 s.", "r²SCAN single point with band energies (14 atoms, 400 k-points, bands at 535 k-points, spin-polarised): 76 s on 16 vCPUs (AMD EPYC).", "Together these used 2.5 vCPU-hours."]}}